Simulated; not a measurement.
{"property": "core-level binding energies and their shifts (XPS)", "surface": "hydroxylated monoclinic HfO₂(-111), with 2.3 terminal OH and 2.3 bridging OH per nm²", "species": "What this step leaves on the surface.", "step": "Later ligand exchange, on hydroxylated monoclinic HfO₂(-111), with 2.3 terminal OH and 2.3 bridging OH per nm²: first Ti(OiPr)₄ binds at O–H and loses OiPr as iPrOH; and in this step the grafted group loses OiPr as iPrOH to another O–H", "equation": "O–H* + O–Ti(OiPr)₃* → (O)₂Ti(OiPr)₂* + iPrOH", "notation": "A star marks what is bound to the surface. The atoms before a grafted atom count the surface's hydrogens that its ligands have taken, and it may be bonded to more. OiPr is isopropoxo.", "molecules": ["Ti(OiPr)₄, tetraisopropoxotitanium (TTIP)", "iPrOH, isopropanol"], "structure_from": "r²SCAN+rVV10 in our DFT code relaxed it, after a search with a learned potential. In that functional the step's energy is +2.55 eV, where a negative one is downhill. That doesn't show that the step occurs, and the product may have lower forms.", "series": ["Core levels after a step on several surfaces: first Ti(OiPr)₄ binds at X–H and loses OiPr as iPrOH; and in this step the grafted group loses OiPr as iPrOH to another X–H, changing the surface", "Core levels after a step on hydroxylated monoclinic HfO₂(-111), with 2.3 terminal OH and 2.3 bridging OH per nm²: first TiL₄ binds at O–H and loses L as HL; and in this step the grafted group loses L as HL to another O–H, changing the ligand L", "Core levels after a step on hydroxylated monoclinic HfO₂(-111), with 2.3 terminal OH and 2.3 bridging OH per nm²: Ti(OiPr)₄ loses one OiPr after another, the first as it arrives from the gas, changing the number of ligands already lost"], "slab": "The slab was cut from the bulk crystal, with 3 trilayers, of which the lowest is held. Water was split on it, at places that were sought with the learned potential PET-MAD and ranked in r²SCAN+rVV10. Its back has the same ending, which is held too. Here its cell has 80 O, 36 Hf, 24 H, Ti and 6 C in all, on 1.31 nm², which makes 0.76 of the added species per nm². A terminal OH can lean over to bridge two Hf at almost no change of energy, so an adsorbate can move it. On the like face of ZrO₂ every OH is bridging.", "definition": "A binding energy is the energy that takes one electron out of that atom's core shell, with the other electrons relaxed and the nuclei held, as in the main line of an X-ray photoelectron spectrum (XPS). It counts from the clean face's vacuum level, with the substrate's own lines held where they are on the clean face, as spectra are aligned in practice. A measured spectrum counts from the sample's Fermi level, and so lies several eV lower, so it's the distances between the lines here, the substrate's included, that compare with one. A shift is this line less the other, so that a positive one is a higher binding energy. Its initial-state part is the change in the depth of the shell's Kohn–Sham level without a hole, and its final-state part is the rest, which is negative where the hole is better screened. Satellites, multiplets and vibrations are left out.", "method": "Plane-wave PAW DFT in VASP 6.6.1, in r²SCAN, HSE06 and PBEsol, all on that one structure, with a cutoff of 450 eV, real-space projectors, Gaussian smearing of 0.05 eV, the Γ point, and the Coulomb kernel cut off across the vacuum. The PAW files are O, Hf_sv_GW, H, Ti_sv and C. Each energy is the difference of two self-consistent total energies, with and without the hole (ΔSCF). The hole is spherical and has no spin, and the rest of the core is frozen. The runs have no spin. The electron leaves the slab. Our own classical correction turns the thin slab, with a hole in every cell, into a thick solid with one hole. It treats the hole as a charge in a layered dielectric (after Komsa and Pasquarello, Phys. Rev. Lett. 110, 095505, 2013), whose permittivity is the slab's own answer to a field in r²SCAN. With a hole the bands' fillings are held, with few or no empty bands, so VASP's warnings of too few bands and of their order are expected. The energy is minimised until a step gains under 3 meV, or for at most 16 steps (twice, if those still gain over 30), in PBEsol from the ground state's orbitals, and then in each other functional from the last one's. That aims at the state which grows out of the ground state, though where the hole pulls an empty level down, electrons can drift into it. Charges are Bader's, from critic2, and count the hole's own. They're only a rough guide to a shift, since a hole makes its atom's basin swell, and the border between two atoms of one element moves easily. So a species' gain of Bader electrons overstates what the hole draws from the slab, most of all where its atom is bonded to the surface. A bond here is a distance within about 0.4 Å of the sum of two covalent radii.", "scale": "The calculation gives only differences, so each functional is made to match one measured line of each element, which no shift depends on: Ti 2p3/2 at 453.8 eV from the Fermi level in titanium (as given by the X-Ray Data Booklet), with HSE06 made to match r²SCAN on TiCl4 gas instead; O 1s at 539.9 eV in H2O gas (as given by Ozaki et al., 2016); C 1s at 290.84 eV in CH4 gas (as given by Wang and Chong, 2025); Hf 4f7/2 at 14.2 eV from the Fermi level in hafnium (as given by the X-Ray Data Booklet), with HSE06 made to match r²SCAN on HfCl4 gas instead. ", "known_errors": "Our lab check was on OH, water and small molecules on oxides, half of them on TiO₂. r²SCAN missed 14 measured shifts between two lines of one element in one sample by 0.30 eV on average, or 11% of their mean size (HSE06 by 0.31 eV and PBEsol by 0.29 eV), and by 1.1 at most, and had the right sign in 14 of the 14 of 0.2 eV or more. It missed 4 distances between lines of unlike elements by 0.34 eV on average, or 0.16% (HSE06 by 0.26 eV and PBEsol by 0.53 eV), and by 0.5 at most. That met our own marks. It had no case like this one, with such a species on this sort of substrate, so these values' errors may be larger. A transition metal's own line in a compound is less sure: r²SCAN missed 6 measured shifts of Ti, Cr, Fe and Co between gases by 0.45 eV on average, or 18% (HSE06 by 0.30 eV). The scale of Ti and Hf is set in a metallic crystal, and carries over to other materials less well. On such scales r²SCAN's binding energies of gases were off from measurements by -0.1 to +0.1 eV for Sn, -1.2 to -0.3 eV for Ti, -1.1 to -0.3 eV for Cr, +0.3 to +0.4 eV for Fe and +0.2 to +0.9 eV for Co (at most 0.3%), and no other element was tested. A distance between such a line and another element's has that error too, and shifts between like compounds should be surer. On the molecules by which we chose the PAW files, r²SCAN's shifts differed on average from those of all-electron PySCF, whose whole core relaxes, by 0.09 eV for Ti (3%; 3 molecules; 0.10 eV in the final-state part alone), 0.03 eV for O (2%; 8 molecules; 0.05 eV in the final-state part alone), 0.05 eV for C (1%; 10 molecules; 0.03 eV in the final-state part alone) and 0.04 eV for Hf (2%; 3 molecules; 0.25 eV in the final-state part alone). In tests on a few insulators and semiconductors, a line moved by 0.03 eV on average and 0.16 at most with the holes twice as far apart, at the same coverage (21 holes, in PBEsol); by 0.03 eV on average and 0.10 at most with a thicker slab (9 holes, in PBEsol); by 0.01 eV on average and 0.08 at most with a finer k-mesh (15 holes, in PBEsol); by 0.03 eV on average and 0.13 at most with a cutoff of 600 eV and exact projectors (9 holes, in r²SCAN). Between our thin slabs of one compound, the distance of the substrate's own lines from each other varies by up to about 0.4 eV (0.7 in SrTiO₃). No shift of a surface species from a free molecule was checked against measurements, and such a one also has the error of the face's vacuum level. The lines are for this coverage, and include the field of the species in the other cells. In three PBEsol tests outside metals, a quarter of the coverage moved a line by 0.14 to 0.37 eV, or 14 to 27% of the species' change to the vacuum level. A line also depends on its structure: bonds 0.02 Å shorter moved one molecule's Hf 4f by 0.22 eV.", "substrate": {"about": "Its own lines are of a hole on one atom near the clean slab's middle, which is only 5 Å under its outermost atoms, moved by their initial-state shifts to the mean of that element's atoms there.", "binding_energy_eV": {"Hf 4f7/2": {"r²SCAN": 21.33, "HSE06": 21.31, "PBEsol": 20.97}, "O 1s": {"r²SCAN": 535.2, "HSE06": 535.2, "PBEsol": 535.35}}, "standard_deviation_of_those_atoms'_levels_in_r²SCAN_eV": {"Hf": 0.05, "O": 0.21}, "electronic_permittivity_in_the_slab's_middle_in_r²SCAN": 4.5, "change_of_the_vacuum_level_from_the_clean_face's_in_r²SCAN_eV": -0.41}, "lines": [{"line": "Ti 2p3/2", "atom": "Ti1", "which_is": "Ti in C6H14O2Ti, bonded to 2 O, and to 3 O of the surface", "atoms_like_it_with_itself": 1, "bond_lengths_ang": {"O": [1.79, 2.01], "surface O": [1.75, 1.94, 2.29]}, "height_over_the_clean_face's_outermost_heavy_atom_ang": 0.3, "binding_energy_eV": {"r²SCAN": 462.18, "HSE06": 462.36, "PBEsol": 461.82}, "shifts": [{"from": "free Ti(OiPr)4's Ti bonded to 4 O", "eV": {"r²SCAN": -0.11, "HSE06": -0.12, "PBEsol": -0.15}, "initial-state_part_in_r²SCAN_eV": 1.02, "final-state_part_in_r²SCAN_eV": -1.13}], "in_r²SCAN": {"bader_charge_without_and_with_the_hole_e": [2.21, 2.0], "species'_gain_of_bader_electrons_with_the_hole": 0.71, "correction_for_the_hole's_images_already_included_eV": 2.64}}, {"line": "O 1s", "atom": "O2", "which_is": "O in C6H14O2Ti, bonded to C and Ti, and to Hf of the surface", "atoms_like_it_with_itself": 1, "bond_lengths_ang": {"C": [1.45], "Ti": [2.01], "surface Hf": [2.18]}, "height_over_the_clean_face's_outermost_heavy_atom_ang": 0.4, "binding_energy_eV": {"r²SCAN": 535.92, "HSE06": 535.95, "PBEsol": 536.03}, "shifts": [{"from": "the substrate's own line", "eV": {"r²SCAN": 0.71, "HSE06": 0.75, "PBEsol": 0.68}, "initial-state_part_in_r²SCAN_eV": 0.27, "final-state_part_in_r²SCAN_eV": 0.44}, {"from": "free Ti(OiPr)4's O bonded to C and Ti", "eV": {"r²SCAN": -0.41, "HSE06": -0.39, "PBEsol": -0.4}, "initial-state_part_in_r²SCAN_eV": 0.59, "final-state_part_in_r²SCAN_eV": -1.0}], "in_r²SCAN": {"bader_charge_without_and_with_the_hole_e": [-1.21, -0.74], "species'_gain_of_bader_electrons_with_the_hole": 0.27, "correction_for_the_hole's_images_already_included_eV": 2.66}}, {"line": "C 1s", "atom": "C3", "which_is": "C in C6H14O2Ti, bonded to H, O and 2 C", "atoms_like_it_with_itself": 1, "bond_lengths_ang": {"H": [1.1], "O": [1.45], "C": [1.52, 1.52]}, "height_over_the_clean_face's_outermost_heavy_atom_ang": 1.3, "binding_energy_eV": {"r²SCAN": 290.85, "HSE06": 290.92, "PBEsol": 290.85}, "shifts": [{"from": "free Ti(OiPr)4's C bonded to H, O and 2 C", "eV": {"r²SCAN": -0.9, "HSE06": -0.91, "PBEsol": -0.94}, "initial-state_part_in_r²SCAN_eV": 0.12, "final-state_part_in_r²SCAN_eV": -1.02}], "in_r²SCAN": {"bader_charge_without_and_with_the_hole_e": [0.49, -0.59], "species'_gain_of_bader_electrons_with_the_hole": 0.18, "correction_for_the_hole's_images_already_included_eV": 2.76}}, {"line": "C 1s", "atom": "C4", "which_is": "C in C6H14O2Ti, bonded to H, O and 2 C", "atoms_like_it_with_itself": 1, "bond_lengths_ang": {"H": [1.1], "O": [1.42], "C": [1.52, 1.52]}, "height_over_the_clean_face's_outermost_heavy_atom_ang": 2.9, "binding_energy_eV": {"r²SCAN": 291.65, "HSE06": 291.71, "PBEsol": 291.65}, "shifts": [{"from": "free Ti(OiPr)4's C bonded to H, O and 2 C", "eV": {"r²SCAN": -0.1, "HSE06": -0.12, "PBEsol": -0.14}, "initial-state_part_in_r²SCAN_eV": 0.71, "final-state_part_in_r²SCAN_eV": -0.81}], "in_r²SCAN": {"bader_charge_without_and_with_the_hole_e": [0.59, -0.52], "species'_gain_of_bader_electrons_with_the_hole": 0.19, "correction_for_the_hole's_images_already_included_eV": 2.98}}, {"line": "O 1s", "atom": "O5", "which_is": "O in C6H14O2Ti, bonded to C and Ti", "atoms_like_it_with_itself": 1, "bond_lengths_ang": {"C": [1.42], "Ti": [1.79]}, "height_over_the_clean_face's_outermost_heavy_atom_ang": 2.0, "binding_energy_eV": {"r²SCAN": 536.23, "HSE06": 536.22, "PBEsol": 536.31}, "shifts": [{"from": "the substrate's own line", "eV": {"r²SCAN": 1.02, "HSE06": 1.03, "PBEsol": 0.97}, "initial-state_part_in_r²SCAN_eV": 0.57, "final-state_part_in_r²SCAN_eV": 0.45}, {"from": "free Ti(OiPr)4's O bonded to C and Ti", "eV": {"r²SCAN": -0.1, "HSE06": -0.11, "PBEsol": -0.12}, "initial-state_part_in_r²SCAN_eV": 0.89, "final-state_part_in_r²SCAN_eV": -0.99}], "in_r²SCAN": {"bader_charge_without_and_with_the_hole_e": [-1.13, -0.69], "species'_gain_of_bader_electrons_with_the_hole": 0.31, "correction_for_the_hole's_images_already_included_eV": 2.81}}, {"line": "C 1s", "atom": "C6", "which_is": "C in C6H14O2Ti, bonded to 3 H and C", "atoms_like_it_with_itself": 2, "bond_lengths_ang": {"H": [1.09, 1.09, 1.09], "C": [1.52]}, "height_over_the_clean_face's_outermost_heavy_atom_ang": 2.4, "binding_energy_eV": {"r²SCAN": 289.41, "HSE06": 289.43, "PBEsol": 289.4}, "shifts": [{"from": "free Ti(OiPr)4's C bonded to 3 H and C", "eV": {"r²SCAN": -0.74, "HSE06": -0.74, "PBEsol": -0.77}, "initial-state_part_in_r²SCAN_eV": 0.06, "final-state_part_in_r²SCAN_eV": -0.8}], "in_r²SCAN": {"bader_charge_without_and_with_the_hole_e": [0.04, -1.1], "species'_gain_of_bader_electrons_with_the_hole": 0.15, "range_of_the_like_atoms'_initial-state_shifts_from_this_one_eV": [0.0, 0.12], "correction_for_the_hole's_images_already_included_eV": 2.91}}, {"line": "C 1s", "atom": "C7", "which_is": "C in C6H14O2Ti, bonded to 3 H and C", "atoms_like_it_with_itself": 2, "bond_lengths_ang": {"H": [1.09, 1.09, 1.09], "C": [1.52]}, "height_over_the_clean_face's_outermost_heavy_atom_ang": 3.6, "binding_energy_eV": {"r²SCAN": 290.0, "HSE06": 290.02, "PBEsol": 289.99}, "shifts": [{"from": "free Ti(OiPr)4's C bonded to 3 H and C", "eV": {"r²SCAN": -0.15, "HSE06": -0.15, "PBEsol": -0.18}, "initial-state_part_in_r²SCAN_eV": 0.54, "final-state_part_in_r²SCAN_eV": -0.69}], "in_r²SCAN": {"bader_charge_without_and_with_the_hole_e": [0.03, -1.07], "species'_gain_of_bader_electrons_with_the_hole": 0.15, "range_of_the_like_atoms'_initial-state_shifts_from_this_one_eV": [0.0, 0.2], "correction_for_the_hole's_images_already_included_eV": 3.08}}, {"line": "Hf 4f7/2", "atom": "Hf8", "which_is": "surface Hf bonded to 6 O, and to O of the species", "atoms_like_it_with_itself": 1, "bond_lengths_ang": {"O": [2.09, 2.09, 2.12, 2.14, 2.26, 2.27], "species O": [2.18]}, "height_over_the_clean_face's_outermost_heavy_atom_ang": -1.8, "binding_energy_eV": {"r²SCAN": 21.4, "HSE06": 21.41, "PBEsol": 21.02}, "shifts": [{"from": "the substrate's own line", "eV": {"r²SCAN": 0.07, "HSE06": 0.1, "PBEsol": 0.05}, "initial-state_part_in_r²SCAN_eV": 0.05, "final-state_part_in_r²SCAN_eV": 0.02}], "in_r²SCAN": {"bader_charge_without_and_with_the_hole_e": [2.67, 2.8], "correction_for_the_hole's_images_already_included_eV": 2.43}}, {"line": "O 1s", "atom": "O9", "which_is": "surface O bonded to 3 Hf, and to Ti of the species", "atoms_like_it_with_itself": 1, "bond_lengths_ang": {"Hf": [2.06, 2.27, 2.36], "species Ti": [2.29]}, "height_over_the_clean_face's_outermost_heavy_atom_ang": -1.1, "binding_energy_eV": {"r²SCAN": 535.18, "HSE06": 535.22, "PBEsol": 535.3}, "shifts": [{"from": "the substrate's own line", "eV": {"r²SCAN": -0.02, "HSE06": 0.03, "PBEsol": -0.04}, "initial-state_part_in_r²SCAN_eV": 0.05, "final-state_part_in_r²SCAN_eV": -0.07}], "in_r²SCAN": {"bader_charge_without_and_with_the_hole_e": [-1.34, -0.82], "correction_for_the_hole's_images_already_included_eV": 2.46}}, {"line": "O 1s", "atom": "O10", "which_is": "surface O bonded to 2 Hf, and to Ti of the species", "atoms_like_it_with_itself": 1, "bond_lengths_ang": {"Hf": [2.1, 2.13], "species Ti": [1.94]}, "height_over_the_clean_face's_outermost_heavy_atom_ang": -0.7, "binding_energy_eV": {"r²SCAN": 535.05, "HSE06": 535.07, "PBEsol": 535.18}, "shifts": [{"from": "the substrate's own line", "eV": {"r²SCAN": -0.16, "HSE06": -0.12, "PBEsol": -0.17}, "initial-state_part_in_r²SCAN_eV": -0.13, "final-state_part_in_r²SCAN_eV": -0.03}], "in_r²SCAN": {"bader_charge_without_and_with_the_hole_e": [-1.26, -0.78], "correction_for_the_hole's_images_already_included_eV": 2.51}}, {"line": "O 1s", "atom": "O11", "which_is": "surface O bonded to Hf, and to Ti of the species", "atoms_like_it_with_itself": 1, "bond_lengths_ang": {"Hf": [2.06], "species Ti": [1.75]}, "height_over_the_clean_face's_outermost_heavy_atom_ang": 0.0, "binding_energy_eV": {"r²SCAN": 534.75, "HSE06": 534.75, "PBEsol": 534.89}, "shifts": [{"from": "the substrate's own line", "eV": {"r²SCAN": -0.45, "HSE06": -0.45, "PBEsol": -0.46}, "initial-state_part_in_r²SCAN_eV": -0.3, "final-state_part_in_r²SCAN_eV": -0.15}], "in_r²SCAN": {"bader_charge_without_and_with_the_hole_e": [-1.11, -0.7], "correction_for_the_hole's_images_already_included_eV": 2.6}}], "agreement_of_the_functionals": {"shifts_whose_sign_they_agree_on": 10, "shifts_whose_sign_they_disagree_on": 0, "other_shifts_within_0.1_eV_of_zero_in_one_or_more": 3, "their_mean_span": "0.04 eV, or 11% of the shifts' mean size"}, "clean_face's_top_atoms'_binding_energies_in_r²SCAN_eV": ["O bonded to H and Hf, 0.0 Å deep: 535.96", "Hf bonded to 7 O, 1.9 Å deep: 21.28", "Hf bonded to 7 O, 2.2 Å deep: 21.59", "O bonded to H and 2 Hf, 0.6 Å deep: 536.22", "O bonded to 3 Hf, 1.3 Å deep: 534.75", "O bonded to 3 Hf, 1.2 Å deep: 535.15", "Hf bonded to 6 O, 1.9 Å deep: 21.52", "O bonded to 4 Hf, 2.8 Å deep: 535.51", "O bonded to 3 Hf, 2.0 Å deep: 534.75", "O bonded to 3 Hf, 1.7 Å deep: 535.11", "O bonded to 3 Hf, 3.2 Å deep: 535.19"], "structure": {"about": "In Å, with z along the outward normal. The atoms with lines are numbered, and the rest of the species and the slab's nearest atoms follow.", "cell_ang": [[11.87, 0.0, 0.0], [-4.945, 11.033, 0.0], [0.0, 0.0, 26.0]], "atoms": ["Ti1 0.00 0.00 0.00", "O2 2.01 0.11 0.05", "C3 2.86 0.84 0.96", "C4 -1.61 0.02 2.55", "O5 -0.54 -0.33 1.67", "C6 3.28 -0.14 2.05", "C7 -1.29 1.32 3.26", "Hf8 2.41 0.03 -2.09", "O9 0.97 -1.56 -1.37", "O10 -1.56 -0.56 -1.02", "O11 -0.24 1.70 -0.35", "C -2.92 0.09 1.79", "H -0.35 1.23 3.82", "H -1.18 2.12 2.53", "H -2.08 1.58 3.96", "H -1.67 -0.80 3.28", "H -3.09 -0.83 1.22", "H -3.75 0.24 2.48", "H -2.91 0.94 1.10", "C 2.20 2.07 1.53", "H 3.98 0.34 2.74", "H 2.40 -0.47 2.61", "H 3.77 -1.00 1.60", "H 3.74 1.15 0.39", "H 1.33 1.81 2.14", "H 1.86 2.74 0.74", "H 2.91 2.61 2.16", "Hf -0.67 -1.58 -2.62", "Hf -0.09 2.41 -2.28", "O 2.46 -0.24 -4.17", "O 4.43 0.57 -2.05", "O 3.45 -1.81 -2.20", "Hf -3.29 0.23 -1.97", "O 2.00 2.11 -1.81", "O 0.35 0.43 -2.93", "Hf 2.25 -3.44 -1.99", "O 5.25 -1.88 -0.30", "O 0.47 -3.37 -3.15", "O 4.59 3.19 -0.96", "O -2.40 -0.68 -3.49", "O -2.09 1.85 -2.31", "O -1.85 -3.15 -2.09", "H 6.07 -1.94 0.20", "O -4.29 -1.65 -1.62", "O -1.17 4.23 -2.01", "O -4.41 2.13 -1.45", "Hf 2.93 3.96 -2.05", "H 5.10 3.93 -0.55", "H 4.45 -3.43 -0.53", "Hf 5.50 -1.28 -2.23", "Hf 0.71 0.58 -5.03"]}, "run_times": ["the ground state of a slab in VASP, in PBEsol and then r²SCAN and then HSE06, with its answer to a field (147 atoms): 4,249 s on 16 vCPUs (AMD EPYC).", "a core hole of a slab in VASP, in PBEsol and then r²SCAN and then HSE06, 11 runs (147 atoms): 2,447 to 3,676 s each on 16 vCPUs (AMD EPYC, Intel Xeon)."]}